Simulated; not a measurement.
{"formula": "LaIr3Pt2", "space_group": "P6/mmm", "property": "relaxed structure and formation energy", "method": {"name": "r²SCAN", "program": "dft", "known_error": "On alloys and other crystals with few anions or none in our tests, it missed measured formation enthalpies by 0.05 eV per atom and volumes by 1.5% on average. Its competing phases and elements may have used any of our builds. Put on one zero, their energies agreed within 0.13 meV per atom in nine of ten, but about one magnetic run in fifty ended in another state."}, "notes": ["A learned potential took the relaxation's first steps, and DFT finished it. No distortion of lower symmetry was looked for, except any that an order of spins or orbitals brings, so the crystal may be unstable against one.", "The values with spin–orbit coupling rest on a further run, with no atom moved. All the others leave it out.", "The hull is built from a list of measured and predicted phases of these elements, in the same method. Most of those were relaxed by a learned potential and then loosely by DFT, which in a few left the potential's cell as it was.", "In our tests the cohesive energies of 22 transition metals missed by 0.4 eV per atom on average, and a compound carries its elements' errors in proportion.", "The states at the Fermi level are averaged over about 0.1 eV.", "The formation energy is relative to double hcp La, fcc Ir and fcc Pt.", "Our list of phases has no other structure of this formula, so none was compared."], "values": {"formation_energy_eV_per_atom": -0.563, "energy_above_hull_meV_per_atom": 36, "cohesive_energy_eV_per_atom": 6.67, "band_gap_eV": 0.0, "states_at_fermi_level_per_eV_per_atom": 0.74, "unenhanced_sommerfeld_coefficient_mJ_per_K2_per_mol_of_atoms": 1.75, "density_g_per_cm3": 16.94, "volume_Å3_per_atom": 18.06, "magnetic_order": "none", "formation_energy_with_spin_orbit_eV_per_atom": -0.556, "band_gap_with_spin_orbit_eV": 0.0, "states_at_fermi_level_with_spin_orbit_per_eV_per_atom": 0.75, "dimensions_of_bonding": 3, "is_polar": false, "nearest_neighbours_Å": {"Ir–Pt": 2.67, "La–Pt": 3.1}, "neighbours": {"La": "6 Pt at 3.10 Å and 12 Ir at 3.45 Å", "Ir": "4 Pt at 2.67 Å, 4 Ir at 2.68 Å and 4 La at 3.45 Å [icosahedron]", "Pt": "6 Ir at 2.67 Å, 3 La at 3.10 Å and 3 Pt at 3.10 Å"}, "lowest_mixture_of_other_formulas": [{"formula": "La7Pt16", "space_group": "I-42m", "share_of_atoms": 0.479, "formation_energy_eV_per_atom": -1.148, "structure_is_by_analogy": true}, {"formula": "Ir", "share_of_atoms": 0.458}, {"formula": "LaIr2", "space_group": "Fd-3m", "share_of_atoms": 0.062, "formation_energy_eV_per_atom": -0.781, "structure_is_from": "the Materials Project"}], "energy_above_that_mixture_meV_per_atom": 36}, "structure": {"cell": {"a": 5.365, "c": 4.348}, "sites": [["La", "1a", 0, 0, 0], ["Ir", "3g", 0.5, 0, 0.5], ["Pt", "2c", "1/3", "2/3", 0]], "relaxed_in": "r²SCAN", "before_relaxation": {"source": "a calculated one from the Alexandria database", "space_group": "P6/mmm", "cell": {"a": 5.388, "c": 4.391}, "sites": [["La", "1a", 0, 0, 0], ["Ir", "3g", 0.5, 0, 0.5], ["Pt", "2c", "1/3", "2/3", 0]]}}, "notes_on_the_results": {"notes": ["No lower state came from starting with parallel or opposed spins."]}, "run_times": {"relaxation_and_ground_state": ["The learned potential PET-MAD, first guess at the structure, which DFT may not use (6 atoms): 14 s on 4 vCPUs (AMD EPYC).", "r²SCAN single point, 9 runs: from 7 s (6 atoms, 392 k-points, light settings) to 36 s (12 atoms, 196 k-points, spin-polarised, light settings) on 4 vCPUs (Intel Xeon), summing to 2.5 min.", "r²SCAN single point, 3 runs (12 atoms, spin-polarised, light settings): from 10 s (196 k-points) to 16 s (192 k-points) on 16 vCPUs (AMD EPYC), summing to 40 s.", "r²SCAN relaxation (6 atoms, 441 k-points, 4 steps): 17 s on 4 vCPUs (Intel Xeon).", "r²SCAN relaxation (6 atoms, 972 k-points, 4 steps): 5 s on 16 vCPUs (AMD EPYC).", "r²SCAN single point with band energies (6 atoms, 576 k-points, bands at 166 k-points): 21 s on 4 vCPUs (Intel Xeon).", "r²SCAN single point with density of states (6 atoms, 252 k-points, 2,016-point k-mesh for the density of states): 18 s on 4 vCPUs (Intel Xeon).", "r²SCAN+SOC single point with density of states (6 atoms, 252 k-points, 2,016-point k-mesh for the density of states): 22 s on 16 vCPUs (Intel Xeon).", "Together these used 33 vCPU-minutes."]}}